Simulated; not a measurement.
{"formula": "Y3NiGa3Ge2", "space_group": "P-62m", "property": "plasma frequency and Fermi velocity", "method": {"name": "r²SCAN", "program": "The DFT code and BoltzTraP2 26.3.1", "known_error": "In our tests on 28 metals, its plasma frequencies missed the measured ones by 13% in the median and were mostly too high, most of all in the magnets Fe and FeSn, at 1.7 and 2.6 times the measured."}, "notes": ["BoltzTraP2 interpolated the bands from 126 irreducible k-points. The sums over the Fermi surface are at 300 K, without spin–orbit coupling. The plasma frequency is Drude's, unscreened. All electrons are taken to have one mean free path λ, which isn't calculated. Correlations that make electrons heavier are left out."], "values": {"plasma_frequency_eV": 3.37, "rms_fermi_velocity_1e5_m_per_s": 4.37, "resistivity_times_mean_free_path_1e-16_ohm_m2": 20.6, "lowest_plasma_frequency_eV": 3.37, "highest_plasma_frequency_eV": 3.39, "resistivity_times_mean_free_path_along_best_axis_1e-16_ohm_m2": 19.5, "resistivity_times_mean_free_path_along_worst_axis_1e-16_ohm_m2": 21.2}, "structure": {"cell": {"a": 6.952, "c": 4.132}, "sites": [["Y", "3f", 0.3993, 0, 0], ["Ni", "1a", 0, 0, 0], ["Ga", "3g", 0.7728, 0, 0.5], ["Ge", "2d", "1/3", "2/3", 0.5]], "relaxed_in": "r²SCAN", "starting_structure": "a calculated one from the Alexandria database"}, "ground_state": {"method": "r²SCAN", "program": "dft", "energy_above_hull_meV_per_atom": 26, "magnetic_order": "none"}, "notes_on_the_results": {"notes": ["The plasma frequency is 3.37 eV in the ab plane and 3.39 along c, with a root mean square of 3.37. On their own k-mesh, these sums have 0.44 states per eV and atom at the Fermi level.", "The resistivity times λ is 21.2 × 10⁻¹⁶ Ω m² in the ab plane and 19.5 along c, with a harmonic mean of 20.6."]}, "run_times": {"this_property": ["r²SCAN single point with band energies (9 atoms, 360 k-points, bands at 48 k-points): 31 s on 4 vCPUs (Intel Xeon).", "r²SCAN single point with band energies, 2 runs (9 atoms, 360 k-points): 7 s (bands at 126 k-points) and 28 s (bands at 320 k-points) on 16 vCPUs.", "BoltzTraP2, band interpolation and Boltzmann transport, 2 runs (9 atoms): 4 s (5 bands, 48 irreducible k-points) and 5 s (6 bands, 126 irreducible k-points) on 4 vCPUs (AMD EPYC).", "Together these used 12 vCPU-minutes."]}}